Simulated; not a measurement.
{"formula": "Sc2Co5ZnB2", "space_group": "P4/mbm", "property": "relaxed structure and formation energy", "method": {"name": "r²SCAN", "program": "dft", "known_error": "On magnetic metals in our tests, it missed measured formation enthalpies by 0.08 eV per atom and volumes by 2% on average. Its competing phases and elements may have used any of our builds. Put on one zero, their energies agreed within 0.13 meV per atom in nine of ten, but about one magnetic run in fifty ended in another state."}, "notes": ["A learned potential took the relaxation's first steps, and DFT finished it. No distortion of lower symmetry was looked for, except any that an order of spins or orbitals brings, so the crystal may be unstable against one.", "The hull is built from a list of measured and predicted phases of these elements, in the same method. Most of those were relaxed by a learned potential and then loosely by DFT, which in a few left the potential's cell as it was.", "In our tests the cohesive energies of 22 transition metals missed by 0.4 eV per atom on average, and a compound carries its elements' errors in proportion.", "The states at the Fermi level are averaged over about 0.1 eV.", "A label such as Co1 counts that element's sites, in the structure's order.", "Our list of phases has no other structure of this formula, so none was compared.", "r²SCAN puts the magnetic metals Cr, Fe and Co too low in energy beside many of their compounds, so one that has been made can seem unstable, most of all where that element is among its competing phases. In our tests, the formation energies of CoSb, Co₂P, Zr₂Co, HfCo₂, FeGe, FeSi and Cr₃Si lay about 0.1 to 0.2 eV per atom above measured ones, but those of Pt's alloys with Cr or Fe (CrPt₃, FePt, FePt₃ and Fe₃Pt) lay about as far below.", "r²SCAN can give a metal moments that are too large, or that the real one lacks, and can choose the wrong order."], "caution": "Some of these results are doubtful; see the notes after them.", "values": {"formation_energy_eV_per_atom": -0.383, "energy_above_hull_meV_per_atom": 1, "cohesive_energy_eV_per_atom": 4.94, "band_gap_eV": 0.0, "states_at_fermi_level_per_eV_per_atom": 0.31, "unenhanced_sommerfeld_coefficient_mJ_per_K2_per_mol_of_atoms": 0.73, "density_g_per_cm3": 7.04, "volume_Å3_per_atom": 11.12, "magnetic_order": "ferrimagnetic", "kind_of_order_is_decided_in_this_method": false, "net_moment_μB_per_formula_unit": 0.3, "dimensions_of_bonding": 3, "is_polar": false, "nearest_neighbours_Å": {"Co–B": 2.05, "Sc–B": 2.49, "Co–Zn": 2.5}, "neighbours": {"Sc": "3 B (1 at 2.49 and 2 at 2.64 Å), 10 Co (2 at 2.62, 4 at 2.69 and 4 at 2.74 Å), 2 Sc at 2.93 Å and 2 Zn at 3.21 Å", "Co1": "4 B at 2.10 Å, 4 Co at 2.49 Å and 4 Sc at 2.62 Å", "Co2": "2 B at 2.05 Å (91° apart), 2 Co at 2.49 and 2.57 Å, 2 Zn at 2.50 Å and 4 Sc (2 at 2.69 and 2 at 2.74 Å)", "Zn": "8 Co at 2.50 Å, 2 Zn at 2.93 Å and 4 Sc at 3.21 Å", "B": "6 Co (4 at 2.05 and 2 at 2.10 Å) and 3 Sc (1 at 2.49 and 2 at 2.64 Å)"}, "lowest_mixture_of_other_formulas": [{"formula": "ScCo2B2", "space_group": "I4/mmm", "share_of_atoms": 0.5, "formation_energy_eV_per_atom": -0.562, "structure_is_by_analogy": true}, {"formula": "Sc3Co8Zn", "space_group": "R3m", "share_of_atoms": 0.3, "formation_energy_eV_per_atom": -0.224, "structure_is_from": "OQMD"}, {"formula": "ScZn3", "space_group": "Pnma", "share_of_atoms": 0.1, "formation_energy_eV_per_atom": -0.359, "structure_is_by_analogy": true}, {"formula": "Co", "share_of_atoms": 0.1}], "energy_above_that_mixture_meV_per_atom": 1}, "structure": {"cell": {"a": 8.714, "c": 2.928}, "sites": [["Sc", "4g", 0.1758, 0.6758, 0], ["Co", "2c", 0, 0.5, 0.5], ["Co", "8j", 0.0692, 0.2223, 0.5], ["Zn", "2a", 0, 0, 0], ["B", "4g", 0.3782, 0.8782, 0]], "relaxed_in": "r²SCAN", "before_relaxation": {"source": "a calculated one from the Alexandria database", "space_group": "P4/mbm", "cell": {"a": 8.766, "c": 2.946}, "sites": [["Sc", "4g", 0.1759, 0.6759, 0], ["Co", "2c", 0, 0.5, 0.5], ["Co", "8j", 0.0688, 0.2235, 0.5], ["Zn", "2a", 0, 0, 0], ["B", "4g", 0.3787, 0.8787, 0]]}}, "notes_on_the_results": {"notes": ["The formation energy is relative to hcp Sc (ferromagnetic in r²SCAN, unlike the real metal; the moments lower that metal by about 40 meV per Sc atom), ferromagnetic fcc Co (lower in r²SCAN than its usual form), hcp Zn and α-rhombohedral B.", "The relaxed crystal is itself among the listed phases, one from Alexandria.", "The magnetic order is undecided, since the lowest states are too close to rank with confidence."]}, "run_times": {"relaxation_and_ground_state": ["The learned potential PET-OMat, first guess at the structure, which DFT may not use (20 atoms): 12 s on 4 vCPUs (AMD EPYC).", "r²SCAN single point, 2 runs (20 atoms): 21 s (224 k-points, light settings) and 22 s (40 k-points, spin-polarised) on 4 vCPUs.", "r²SCAN single point, 78 runs (20 atoms, spin-polarised): from 9 s (256 k-points, light settings) to 94 s (224 k-points, light settings) on 16 vCPUs, summing to 37 min.", "r²SCAN relaxation, 3 runs (20 atoms, 162 k-points, spin-polarised, 5 steps): 17 to 57 s each on 16 vCPUs, summing to 94 s.", "r²SCAN single point, 5 runs (40 atoms, 128 k-points, spin-polarised, light settings): 88 s to 3.5 min each on 16 vCPUs, summing to 9.6 min.", "r²SCAN single point with band energies (20 atoms, 384 k-points, bands at 195 k-points, spin-polarised): 50 s on 16 vCPUs (AMD EPYC).", "Together these used 13 vCPU-hours."]}}